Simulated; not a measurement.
{"formula": "Hg2Mo5O16", "space_group": "P2/c", "property": "electric field gradients and quadrupole couplings", "method": {"name": "r²SCAN", "program": "dft", "known_error": "These runs use's own PAW data, which differ from the ground state's."}, "notes": ["The gradients are for atoms at rest. Vzz is the tensor's principal value of largest size. A coupling is the size of eQVzz/h, for the isotope's tabulated quadrupole moment Q (Stone, IAEA, INDC(NDS)-0833, 2021). A site's number counts its element's sites in the structure's order.", "Spin–orbit coupling is left out, which can move the gradients at and beside Hg. In our tests it moved some heavy elements' by next to nothing, and Bi's in Bi₂Se₃ by over half.", "We haven't compared a gradient at Hg with measurement, so the known error doesn't cover it.", "The remaining notes are on the crystal's structure and ground state.", "The gap in r²SCAN is typically 20 to 30% too narrow, by our tests."], "caution": "Some of these results are doubtful; see the notes after them.", "values": {"sites": {"Hg": {"Vzz_1e21_V_per_m2": -32.2, "asymmetry": 0.13, "Vzz_axis": "towards a neighbouring Hg", "isotope": "201Hg", "quadrupole_coupling_size_MHz": 301, "highest_NQR_line_MHz": 151}, "Mo1": {"Vzz_1e21_V_per_m2": -6.71, "asymmetry": 0.12, "isotope": "95Mo", "quadrupole_coupling_size_MHz": 3.57, "highest_NQR_line_MHz": 1.07}, "Mo2": {"Vzz_1e21_V_per_m2": 10.5, "asymmetry": 0.77, "isotope": "95Mo", "quadrupole_coupling_size_MHz": 5.59, "highest_NQR_line_MHz": 1.54}, "Mo3": {"Vzz_1e21_V_per_m2": 6.57, "asymmetry": 0.63, "isotope": "95Mo", "quadrupole_coupling_size_MHz": 3.5, "highest_NQR_line_MHz": 0.984}, "O1": {"Vzz_1e21_V_per_m2": 4.72, "asymmetry": 0.81, "isotope": "17O", "quadrupole_coupling_size_MHz": 2.92, "highest_NQR_line_MHz": 0.798}, "O2": {"Vzz_1e21_V_per_m2": 3.84, "asymmetry": 0.73, "isotope": "17O", "quadrupole_coupling_size_MHz": 2.38, "highest_NQR_line_MHz": 0.658}, "O3": {"Vzz_1e21_V_per_m2": 6.44, "asymmetry": 0.53, "isotope": "17O", "quadrupole_coupling_size_MHz": 3.99, "highest_NQR_line_MHz": 1.14}, "O4": {"Vzz_1e21_V_per_m2": -3.68, "asymmetry": 0.09, "isotope": "17O", "quadrupole_coupling_size_MHz": 2.28, "highest_NQR_line_MHz": 0.682}, "O5": {"Vzz_1e21_V_per_m2": -5.97, "asymmetry": 0.13, "isotope": "17O", "quadrupole_coupling_size_MHz": 3.7, "highest_NQR_line_MHz": 1.11}, "O6": {"Vzz_1e21_V_per_m2": -3.44, "asymmetry": 0.94, "isotope": "17O", "quadrupole_coupling_size_MHz": 2.13, "highest_NQR_line_MHz": 0.569}, "O7": {"Vzz_1e21_V_per_m2": 3.71, "asymmetry": 0.3, "isotope": "17O", "quadrupole_coupling_size_MHz": 2.3, "highest_NQR_line_MHz": 0.677}, "O8": {"Vzz_1e21_V_per_m2": 5.11, "asymmetry": 0.61, "isotope": "17O", "quadrupole_coupling_size_MHz": 3.16, "highest_NQR_line_MHz": 0.892}}}, "structure": {"cell": {"a": 9.245, "b": 5.502, "c": 14.266, "beta": 109.88}, "sites": [["Hg", "4g", 0.4089, 0.2246, 0.2998], ["Mo", "2e", 0, 0.1325, 0.25], ["Mo", "4g", 0.1325, 0.3228, 0.5888], ["Mo", "4g", 0.2329, 0.2239, 0.9298], ["O", "4g", 0.0139, 0.176, 0.6557], ["O", "4g", 0.062, 0.3252, 0.1767], ["O", "4g", 0.1217, 0.3992, 1.0017], ["O", "4g", 0.1557, 0.0945, 0.513], ["O", "4g", 0.2105, 0.0403, 0.3344], ["O", "4g", 0.2756, 0.4588, 0.8655], ["O", "4g", 0.3096, 0.3516, 0.6762], ["O", "4g", 0.4052, 0.1698, 0.0209]], "relaxed_in": "r²SCAN", "starting_structure": "a calculated one from the Materials Project"}, "ground_state": {"method": "r²SCAN", "program": "dft", "energy_above_hull_meV_per_atom": 19, "magnetic_order": "none"}, "notes_on_the_results": {"notes": ["Among the atoms of Hg, Vzz lies along 2 different directions.", "Where the asymmetry is near 1, Vzz's sign and axis say little."]}, "run_times": {"this_property": ["r²SCAN single point with electric field gradients (46 atoms, 60 k-points): 74 s on 4 vCPUs (Intel Xeon)."]}}